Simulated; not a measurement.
{"formula": "SrTe", "space_group": "Fm-3m", "property": "the elastic constants, and the bulk, shear and Young's moduli", "method": {"name": "small strains, starting from the crystal as relaxed in RPBE", "program": "our DFT code", "run_in": "RPBE", "as_run": ["Our DFT code strained the relaxed crystal, in RPBE."], "in_general": "The cell is strained slightly along each independent direction, its atoms are relaxed, and the elastic constants are read from the stresses, in the ground state's own method and magnetic order. The moduli are Hill's means for a dense polycrystal at 0 K. They say how a perfect crystal gives at first, and nothing of when it yields or breaks. Our DFT code, VASP or ABINIT gives the forces and stresses, and our own scripts fit the constants to them. Outside our DFT code they also relax the atoms, and they correct VASP's stress for its cutoff."}, "notes": ["Our DFT code strained the relaxed crystal, in RPBE."], "values": {"bulk_modulus_in_GPa": 29, "shear_modulus_in_GPa": 19, "Young's_modulus_in_GPa": 46}, "structure": {"cell": {"a": 6.816}, "sites": [["Sr", "4a", 0, 0, 0], ["Te", "4b", 0.5, 0.5, 0.5]], "relaxed_in": "RPBE", "starting_structure": "a calculated one from the Materials Project"}, "notes_on_the_results": {"notes": ["Elastic constants in GPa (atoms relaxed under strains of about 1%): C₁₁ = 64.6, C₁₂ = 11.2, C₄₄ = 14.6.", "A polycrystal, by Hill's mean: bulk modulus 29.0 GPa, shear modulus 18.7 GPa, Young's modulus 46.1 GPa, Poisson's ratio 0.23."]}, "run_times": {"this_calculation": ["Our DFT code, RPBE relaxation in a fixed cell for the elastic constants, 2 runs (2 atoms, 6×6×6 k-mesh, 1 step): 2 to 3 s each on 4 vCPUs (Intel Xeon)."]}}